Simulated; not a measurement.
{"formula": "Eu2UO5", "space_group": "C2/c", "property": "band gap", "method": {"name": "HSE06, without phonons or spin–orbit coupling", "program": "dft", "known_error": "We have no test on such magnets, and in our tests on four magnetic dioxides of actinides HSE06 missed the measured gap by 0.3 eV on average."}, "notes": ["The least direct gap is taken within one spin.", "HSE06 with spin–orbit coupling isn't set up here for magnets.", "Spin–orbit coupling, which is left out, splits a partly filled f shell, and may change this gap markedly.", "Coordinates of k are in the reciprocal axes of the conventional cell.", "The remaining notes are on the crystal's structure and ground state.", "r²SCAN can make the volume of a compound of divalent Eu 5% too small. It also binds trivalent Eu too weakly, by about 0.6 eV for each Eu atom beyond its usual error, in our test against measurement.", "A partly filled 5f shell has several states in r²SCAN, and a calculation can end in one that is up to 0.1 eV per atom above the lowest, with another gap and another ranking of the magnetic orders.", "The ground state's moments on uranium are the spins alone, without the orbital moments that spin–orbit coupling brings. The real moments on uranium, and their order, may be quite different, or they may vanish.", "r²SCAN can give a metal moments that are too large, or that the real one lacks, and can choose the wrong order."], "caution": "The crystal's structure or ground state is in some doubt; see the notes after the results.", "values": {"band_gap_eV": 0.17, "gap_type": "indirect", "valence_top_at": "Γ", "conduction_bottom_at": "zone-boundary point k = (1, 0, 0)", "least_direct_gap_eV": 0.22, "least_direct_gap_at": "zone-boundary point k = (1, 0, 0)", "band_gap_with_spin_orbit_eV": null}, "structure": {"cell": {"a": 11.86, "b": 5.602, "c": 7.966, "beta": 110.01}, "sites": [["Eu", "8f", 0.1726, 0.4675, 0.3332], ["U", "4a", 0, 0, 0], ["O", "4e", 0, 0.1808, 0.25], ["O", "8f", 0.1362, 0.2377, 0.0262], ["O", "8f", 0.1508, 0.249, 0.6076]], "relaxed_in": "r²SCAN", "starting_structure": "a guess, made by putting other elements into another crystal's structure, and relaxing or resizing it with learned potentials"}, "ground_state": {"method": "r²SCAN", "program": "dft", "energy_above_hull_meV_per_atom": 1, "band_gap_eV": 0.0, "band_gap_with_spin_orbit_eV": 0.0, "magnetic_order": "ferromagnetic", "kind_of_order_is_decided_in_this_method": false}, "notes_on_the_results": {"notes": ["Both edges belong to the majority spin.", "The remaining notes are on the crystal's structure and ground state.", "Its Eu has a moment of about 6 μB, which marks it as trivalent, or nearly so. The real trivalent ion has no moment in its ground state, since its orbital moment, which is left out here, cancels its spin. r²SCAN also puts its one empty majority-spin 4f level at or just above the Fermi level, which closes any real gap or makes it far too narrow.", "The magnetic order is undecided, since the lowest states are too close to rank with confidence.", "r²SCAN puts europium's filled 4f states too high, which often closes a gap, and then makes its magnetic order unreliable. In that functional the crystal's electrons nearly fill whole bands, so the real one may well be a semiconductor. r²SCAN puts the filled 5f levels of uranium too high and the empty ones too low, which can close a gap, and then makes its magnetic order unreliable. Such salts are usually insulators, so the real crystal may well have a gap."]}, "run_times": {"this_property": ["HSE06 single point with band energies, 3 runs (16 atoms, 75 k-points, spin-polarised): from 20 min to 35 min (both of those: bands at 11 k-points) on 16 vCPUs (Intel Xeon), summing to 90 min.", "PBEsol+U single point, 2 runs (16 atoms, 12 k-points, spin-polarised): 14 to 94 s each on 4 vCPUs (AMD EPYC).", "PBEsol+U search for the lowest filling of the orbitals (16 atoms, 12 k-points, spin-polarised, light settings): 1.8 min on 4 vCPUs (AMD EPYC).", "Together these used 24 vCPU-hours."]}}